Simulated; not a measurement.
{"formula": "Cs3Sc3PaSe8", "space_group": "R-3m", "property": "orbital make-up of the electronic states", "method": {"name": "r²SCAN+rVV10, with Löwdin's projections of the states", "program": "our DFT code", "known_error": "In our tests on 61 crystals, our DFT code and VASP agreed within 0.05 eV on a centre and 1 point on a share nine times in ten, but another choice of orbitals often changes a share by 10 to 60% of itself, and typically moves a centre by 0.1 eV, or by 0.3 for an early metal's d and 0.7 for a metal's p."}, "notes": ["Our DFT code projects the states on free atoms' orbitals, made orthogonal by Löwdin's method, and our own script averages over energy, so counts and shares are approximate.", "A shell's centre is the mean energy of the middle 80% of its filled states, over all its element's atoms, and its marks are the means around their 10% and 90% points. Its count includes its share of the bonds, so a formally empty shell has one too.", "Energies are from the valence-band top, and states are counted down to −12 eV, or −17 for Cs 5p, Sc 3d, Pa 6d and Se 4p. A shell may have gaps between its marks, so its centre is a mean and needn't be a level. Weight in a distant band can pull a mark far out, and the centre too.", "In reality the 5f states of Pa are much changed by spin–orbit coupling and by correlation, which are left out, so their figures are only a rough guide.", "The shares of the highest filled and the lowest empty state are means over any states that are degenerate with them. Those within 0.3 eV can differ, since a flatter band nearby can outweigh that state.", "The rest of the states lies in shells that aren't named, such as most elements' outer s, or in no orbital, as between the atoms. Most metals' empty p shells aren't projected on, so their neighbours' counts and shares take in part of that weight.", "The empty d shell of Cs isn't projected on, so the other atoms' shares take in part of that weight.", "The d shells of Sc and Pa are wide enough to take in part of the neighbours' states, so their weight in the filled states can be too high.", "These states are calculated without spin–orbit coupling, which would split Cs 5p and Se 4p.", "The remaining notes are on the crystal's structure and ground state.", "Few compounds of Pa have been made, so a missing competing phase is likelier than usual.", "A partly filled 5f shell has several states in r²SCAN, and a calculation can end in one that is up to 0.1 eV per atom above the lowest, with another gap and another ranking of the magnetic orders.", "r²SCAN puts the filled 5f levels of protactinium too high and the empty ones too low, so the real gap may be much wider than r²SCAN's.", "The ground state's band edges weren't searched for again with spin–orbit coupling, so its gap with that may be too wide. The ground state's two gaps alone don't show whether spin–orbit coupling has inverted the bands.", "With spin–orbit coupling a gap in r²SCAN+rVV10 is usually too narrow, unless the bands are inverted, so it needn't be nearer the real one than the gap without.", "r²SCAN+rVV10 can choose the wrong magnetic order, or give one to a crystal that really has none."], "caution": "The crystal's structure or ground state is in some doubt; see the notes after the results.", "structure": {"cell": {"a": 8.029, "c": 25.11}, "sites": [["Cs", "9d", 0.5, 0, 0.5], ["Sc", "9e", 0.5, 0, 0], ["Pa", "3a", 0, 0, 0], ["Se", "6c", 0, 0, 0.2748], ["Se", "18h", 0.1598, 0.8402, 0.6058]], "relaxed_in": "r²SCAN+rVV10", "starting_structure": "a calculated one from the Alexandria database"}, "values": {"filled_shells": {"Cs 5p": {"electrons_per_atom": 6.0, "centre_eV": -9.92, "lower_mark_eV": -10.5, "upper_mark_eV": -9.6}, "Sc 3d": {"electrons_per_atom": 1.6, "centre_eV": null, "lower_mark_eV": null, "upper_mark_eV": -2.5}, "Pa 6d": {"electrons_per_atom": 2.5, "centre_eV": null, "lower_mark_eV": null, "upper_mark_eV": -2.8}, "Pa 5f": {"electrons_per_atom": 1.8, "centre_eV": -1.05, "lower_mark_eV": -3.2, "upper_mark_eV": 0.0}, "Se 4p": {"electrons_per_atom": 4.8, "centre_eV": -3.2, "lower_mark_eV": -4.5, "upper_mark_eV": -2.1}}, "shares_within_0.3_eV_of_the_valence_band_top_percent": {"Pa 5f": 95, "Sc 3d": 2, "Se 4p": 1, "the rest": 1}, "shares_within_0.3_eV_of_the_conduction_band_bottom_percent": {"Sc 3d": 55, "Pa 6d": 17, "Se 4p": 7, "Pa 5f": 4, "the rest": 17}, "shares_of_the_highest_filled_state_percent": {"Pa 5f": 96, "Sc 3d": 2, "Se 4p": 1, "the rest": 1}, "shares_of_the_lowest_empty_state_percent": {"Sc 3d": 47, "Pa 6d": 22, "Se 4p": 7, "the rest": 25}}, "ground_state": {"method": "r²SCAN+rVV10", "program": "our DFT code", "energy_above_hull_meV_per_atom": 4, "magnetic_order": "antiferromagnetic", "kind_of_order_is_decided_in_this_method": false}, "notes_on_the_results": {"notes": ["Part of Sc 3d lies far down, among the s bands, which pull its lower mark down to −8.9 eV, and can pull its centre too, which comes out at −3.41 eV, so neither is given as a value.", "Part of Pa 6d lies far down, among the s bands, which pull its lower mark down to −13.4 eV, and can pull its centre too, which comes out at −5.15 eV, so neither is given as a value.", "The highest energy at which Cs 5p holds most of the states is −9.52 eV, and the next band begins 4.35 eV above that.", "The remaining notes are on the crystal's structure and ground state.", "The ground state's moments on protactinium are the spins alone, without the orbital moments that spin–orbit coupling brings. The real moments on protactinium, and their order, may be quite different, or they may vanish.", "The magnetic order is undecided, since the lowest states are too close to rank with confidence. The spins lie 8.0 Å or more apart and hardly couple, so they would be paramagnetic at all but the lowest temperatures."]}, "run_times": {"this_property": ["Our DFT code, r²SCAN+rVV10 single point with density of states (30 atoms, 48 k-points, 320-point k-mesh for the density of states, spin-polarised): 7.5 min on 16 vCPUs (Intel Xeon)."]}}